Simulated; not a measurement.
{"material": "amorphous SiO₂/largely crystalline HfO₂ with an oxide layer of 50% Gd and 50% Ta", "family": "dipole layers between amorphous silica and largely crystalline hafnia", "design": {"dopant": "Gd", "codopant": "Ta", "share": 50}, "added_cations_1e14_per_cm2": {"Gd": 3.63, "Ta": 3.63}, "method": "Learned potentials made this structure. NEP89 quenched the two films, and PET-MAD relaxed them, and then, with every mass set to 25 u, melted the middle of the stack at 5000 K, held it at 3200 K for 4.5 ps, cooled it to 1400 K in 9 ps and then to 100 K, and relaxed it. r²SCAN in VASP at 420 eV (PAW, Γ point, dipole correction) then relaxed it for up to 12 steps, towards 0.12 eV/Å. Atoms tagged 0 stayed where the potentials put them, and those tagged 2 moved as one body. A threshold shift is the vacuum step of a blank, which is the same stack with a layer of HfO₂, less this stack's. The learned potential is poor for open 4f shells, so it melted Y in place of Gd, and only the DFT relaxation tells the two apart. There Gd is trivalent, with its 4f electrons held in the core, so their levels are left out of the gap. Our DFT code has no PAW file of Eu, Gd or Yb with 4f in the core, so VASP calculated these cells. The undoped ones are our DFT code's.", "check_against_measurements": "This method missed its check: for six elements, differences between mean shifts were 0.32 V off, where 0.25 was allowed and predicting no change gives 0.44. That supports a large change's direction, and not its size. The other quantities are unchecked. Measured with Gd alone, in other stacks: about −0.35 V from a cap of unknown dose, though +0.11 V without the gate's silicon overlayer (Caraveo-Frescas et al., Applied Physics Letters, 2012).", "limits": "There is no silicon channel, gate metal or fixed charge, and the layer was put at the interface by hand. The potentials have no explicit long-range electrostatics. PET-MAD's energies favour large dipoles more than r²SCAN's do, so it probably exaggerates differences between layers. The slab's free faces can set its gap. The melt's height is fixed by an assumed volume for each oxide, which the added thickness mostly repeats.", "note": "This is one small glass. Its step scatters from glass to glass by 0.6 to 1.2 V, depending on the layer, so only the mean of many is a prediction. A state's shares are of its weight inside VASP's PAW spheres, and another division would give other shares.", "zero_of_the_shifts": "The blank only adds HfO₂ to HfO₂, which should shift nothing, yet its vacuum step lies 0.26 ± 0.05 V from that of the stack with no layer, for an unknown cause. So the zero of these shifts is unsure by about that much, and those from the blank were mostly more negative than the measured ones. This layer's mean shift is negative from the blank and positive from the stack with no layer, so the calculation doesn't show which way it moves a threshold.", "threshold_shift_of_all_cells_V": {"mean": -0.164, "standard_error": 0.07, "cells": 128, "mean_from_the_stack_with_no_layer": 0.1}, "r2SCAN": {"vacuum_step_hafnia_less_silica_eV": -2.223, "slab_gap_eV": 3.789, "highest_filled_state_shares": {"O": 0.96, "Si": 0.01, "Hf": 0.0, "Gd": 0.02, "Ta": 0.0}, "lowest_empty_state_shares": {"O": 0.13, "Si": 0.0, "Hf": 0.18, "Gd": 0.03, "Ta": 0.65}, "threshold_shift_V": 0.365, "largest_force_left_eV_per_angstrom": 0.305, "dopants": {"Gd": {"effective_coordination_number": 4.81, "oxygen_bond_angstrom": 2.252, "share_of_its_oxygens_on_Si": 0.37, "share_of_its_oxygens_on_Hf": 0.63}, "Ta": {"effective_coordination_number": 5.04, "oxygen_bond_angstrom": 1.944, "share_of_its_oxygens_on_Si": 0.19, "share_of_its_oxygens_on_Hf": 0.76}}, "Si_O_Si_bridges": 42, "oxygens_on_one_Si": 12, "O_O_bonds": 0}, "structure_from_the_learned_potentials": {"cell_angstrom": [10.5, 10.5, 29.0], "elements": "O O Si O Si O O O O O Si Si O O O O O O O Si O O Si O O O O O Si O O O O Si O Si O Si O O Si O O O Si O O O Si O Si Si Si Si Si O O O O O O O O O Si Si Si Si O Si O Si Hf O O O Hf Hf O O O O O O Hf Hf O O O O O O O O O O O O O O O Hf Hf O O Hf Hf O O Hf Hf O O O Hf O O Hf Hf Hf O Hf O O O O O Hf O O Hf Hf O Hf O O O O Hf Hf O O Hf Hf O Gd O O O Ta O O O O Ta O Gd Ta O Gd O O O Gd O O O Ta", "tags": "000100110111100000111011001101010000010101100100101111111100111110000000112212212121222121111221222222112111122221221122112121122211211112121112111111111111111111111111", "positions_angstrom": [[3.497, 2.172, 6.13], [4.709, 10.22, 8.457], [0.591, 2.062, 8.492], [7.543, 2.657, 9.195], [2.102, 1.363, 6.14], [1.678, 7.81, 5.033], [0.803, 10.084, 11.061], [6.675, 6.877, 12.207], [9.574, 1.588, 8.149], [8.58, 0.531, 10.39], [6.991, 4.09, 9.645], [9.289, 5.52, 11.459], [5.692, 3.947, 10.604], [1.025, 2.388, 5.475], [9.637, 4.157, 6.223], [4.038, 8.484, 5.685], [7.383, 0.137, 8.099], [5.687, 0.768, 6.29], [3.094, 0.846, 10.122], [4.385, 4.497, 11.341], [9.174, 6.864, 12.507], [10.448, 8.305, 8.765], [4.515, 1.011, 9.406], [10.086, 6.25, 10.242], [1.365, 6.654, 7.413], [8.922, 6.267, 7.844], [7.924, 7.817, 9.954], [2.395, 7.748, 9.669], [2.509, 8.99, 5.791], [6.537, 9.397, 11.749], [2.26, 10.498, 5.265], [5.651, 1.034, 10.549], [4.19, 7.248, 8.061], [8.236, 1.189, 8.967], [9.948, 6.637, 5.498], [6.011, 10.142, 7.432], [7.526, 5.428, 5.804], [3.857, 7.028, 9.62], [5.747, 3.474, 6.205], [10.113, 8.57, 14.309], [4.978, 2.168, 6.745], [7.998, 4.941, 10.603], [9.884, 4.378, 12.381], [4.911, 2.234, 8.388], [9.001, 5.64, 6.352], [4.616, 5.36, 12.701], [5.216, 6.1, 6.165], [1.629, 1.094, 7.689], [7.786, 1.022, 14.274], [0.963, 3.523, 7.852], [9.256, 7.203, 14.085], [9.297, 7.176, 9.159], [3.327, 1.878, 12.93], [1.659, 0.911, 10.889], [6.606, 7.936, 10.981], [5.141, 7.734, 10.329], [3.394, 10.415, 18.158], [0.843, 2.06, 10.072], [6.573, 4.87, 8.258], [2.074, 9.091, 7.343], [4.347, 0.596, 12.718], [3.679, 5.528, 10.271], [6.797, 1.126, 12.984], [3.229, 2.196, 14.529], [5.802, 0.362, 11.999], [6.244, 4.941, 6.651], [4.938, 7.596, 6.693], [1.471, 7.997, 8.338], [6.199, 8.6, 6.965], [1.042, 6.544, 5.814], [1.518, 5.007, 5.53], [0.704, 3.779, 6.25], [10.143, 4.055, 19.749], [4.532, 0.363, 20.345], [6.545, 6.644, 22.152], [10.045, 4.121, 21.962], [3.402, 9.023, 19.737], [8.294, 5.528, 22.444], [8.29, 9.408, 23.898], [0.285, 0.733, 15.544], [6.545, 4.119, 21.961], [9.851, 2.558, 18.413], [3.044, 6.643, 22.154], [1.522, 0.195, 20.284], [4.794, 5.529, 22.444], [1.293, 0.281, 22.43], [8.298, 6.969, 23.964], [6.699, 1.836, 19.251], [10.044, 1.4, 22.144], [7.513, 2.222, 15.312], [5.302, 8.578, 19.695], [5.035, 5.018, 15.395], [2.254, 1.993, 17.394], [4.792, 9.408, 23.902], [4.794, 6.968, 23.967], [10.157, 7.675, 16.997], [6.541, 9.372, 21.949], [4.792, 4.155, 23.913], [10.044, 6.646, 22.142], [4.792, 1.713, 23.959], [10.044, 9.374, 21.947], [6.545, 8.118, 23.535], [3.005, 4.656, 19.788], [8.306, 4.409, 16.465], [3.044, 9.369, 21.948], [6.355, 3.642, 19.818], [10.272, 9.866, 19.698], [2.507, 5.038, 17.844], [4.79, 7.758, 16.993], [1.293, 5.529, 22.443], [10.044, 8.116, 23.529], [1.295, 4.155, 23.915], [1.294, 1.712, 23.961], [7.766, 7.292, 14.851], [3.044, 8.118, 23.535], [3.043, 1.395, 22.143], [6.142, 4.532, 18.048], [3.727, 0.85, 16.16], [10.044, 2.862, 23.542], [6.544, 2.861, 23.541], [7.193, 4.647, 14.103], [0.579, 9.286, 16.026], [8.293, 4.154, 23.917], [7.408, 7.056, 17.406], [3.042, 4.119, 21.959], [0.608, 8.142, 19.63], [4.916, 5.327, 20.332], [4.792, 0.279, 22.429], [1.289, 6.967, 23.965], [6.544, 1.396, 22.146], [6.613, 8.804, 16.05], [2.951, 1.55, 19.438], [8.294, 1.712, 23.963], [1.245, 6.801, 18.336], [7.715, 10.049, 14.917], [4.249, 3.019, 19.582], [1.151, 5.479, 20.269], [1.292, 9.407, 23.901], [6.358, 3.713, 16.158], [8.294, 0.282, 22.429], [8.395, 10.394, 20.272], [5.013, 9.996, 15.695], [6.518, 10.373, 19.531], [3.044, 2.861, 23.539], [0.547, 3.436, 15.815], [2.941, 4.277, 15.823], [2.702, 6.43, 15.17], [10.078, 5.466, 18.21], [6.963, 9.732, 17.76], [3.523, 8.008, 15.619], [5.161, 7.684, 14.496], [2.093, 8.161, 17.091], [4.815, 2.458, 16.567], [1.605, 3.028, 19.847], [5.982, 6.049, 13.782], [3.666, 3.176, 11.976], [5.547, 6.677, 18.648], [8.923, 6.145, 16.783], [1.869, 1.439, 12.416], [9.286, 3.664, 14.294], [9.205, 1.382, 13.553], [8.231, 4.589, 20.161], [3.134, 7.067, 19.319], [9.474, 10.228, 12.053], [0.084, 10.39, 17.814], [9.828, 5.936, 14.967], [2.477, 9.638, 15.201], [0.414, 1.951, 16.952]]}, "structure_after_r2SCAN": {"cell_angstrom": [10.5, 10.5, 29.0], "elements": "O O Si O Si O O O O O Si Si O O O O O O O Si O O Si O O O O O Si O O O O Si O Si O Si O O Si O O O Si O O O Si O Si Si Si Si Si O O O O O O O O O Si Si Si Si O Si O Si Hf O O O Hf Hf O O O O O O Hf Hf O O O O O O O O O O O O O O O Hf Hf O O Hf Hf O O Hf Hf O O O Hf O O Hf Hf Hf O Hf O O O O O Hf O O Hf Hf O Hf O O O O Hf Hf O O Hf Hf O Gd O O O Ta O O O O Ta O Gd Ta O Gd O O O Gd O O O Ta", "tags": "000100110111100000111011001101010000010101100100101111111100111110000000112212212121222121111221222222112111122221221122112121122211211112121112111111111111111111111111", "positions_angstrom": [[3.497, 2.172, 6.13], [4.709, 10.22, 8.457], [0.591, 2.062, 8.492], [7.553, 2.647, 9.18], [2.102, 1.363, 6.14], [1.678, 7.81, 5.033], [0.966, 10.062, 10.953], [6.818, 6.752, 12.032], [9.574, 1.588, 8.149], [8.596, 0.464, 10.347], [7.074, 4.099, 9.614], [9.503, 5.46, 11.3], [5.818, 4.006, 10.621], [1.025, 2.388, 5.475], [9.637, 4.157, 6.223], [4.038, 8.484, 5.685], [7.383, 0.137, 8.099], [5.687, 0.768, 6.29], [3.161, 0.933, 10.139], [4.446, 4.474, 11.277], [9.432, 6.829, 12.335], [10.448, 8.305, 8.765], [4.566, 1.015, 9.408], [10.228, 6.211, 10.073], [1.365, 6.654, 7.413], [8.922, 6.267, 7.844], [8.004, 7.835, 9.93], [2.402, 7.746, 9.67], [2.509, 8.99, 5.791], [6.629, 9.354, 11.744], [2.26, 10.498, 5.265], [5.758, 1.003, 10.502], [4.19, 7.248, 8.061], [8.236, 1.189, 8.967], [9.948, 6.637, 5.498], [6.011, 10.142, 7.432], [7.526, 5.428, 5.804], [3.874, 7.052, 9.618], [5.747, 3.474, 6.205], [10.699, 8.528, 13.986], [4.978, 2.168, 6.745], [8.165, 4.897, 10.521], [10.215, 4.336, 12.138], [4.911, 2.234, 8.388], [9.001, 5.64, 6.352], [4.695, 5.214, 12.717], [5.216, 6.1, 6.165], [1.629, 1.094, 7.689], [8.129, 0.971, 13.991], [0.963, 3.523, 7.852], [9.854, 7.144, 13.862], [9.332, 7.168, 9.114], [3.48, 1.853, 12.817], [1.718, 0.954, 10.883], [6.663, 7.921, 10.925], [5.174, 7.76, 10.315], [4.087, 10.412, 17.834], [0.864, 2.075, 10.075], [6.573, 4.87, 8.258], [2.074, 9.091, 7.343], [4.448, 0.534, 12.622], [3.736, 5.546, 10.272], [6.86, 1.165, 12.979], [3.628, 2.279, 14.386], [5.936, 0.346, 11.957], [6.244, 4.941, 6.651], [4.938, 7.596, 6.693], [1.471, 7.997, 8.338], [6.199, 8.6, 6.965], [1.042, 6.544, 5.814], [1.518, 5.007, 5.53], [0.704, 3.779, 6.25], [10.75, 4.074, 19.411], [5.177, 0.372, 20.01], [7.192, 6.626, 21.8], [10.692, 4.103, 21.61], [4.074, 9.042, 19.408], [8.941, 5.511, 22.092], [8.937, 9.39, 23.546], [0.434, 0.723, 15.318], [7.191, 4.102, 21.608], [10.409, 2.544, 18.15], [3.691, 6.626, 21.802], [2.19, 0.129, 19.95], [5.441, 5.512, 22.092], [1.94, 0.263, 22.078], [8.944, 6.951, 23.612], [7.345, 1.836, 18.98], [10.69, 1.383, 21.792], [8.108, 2.16, 15.08], [5.952, 8.574, 19.415], [5.456, 4.882, 15.252], [2.811, 1.889, 17.089], [5.438, 9.391, 23.55], [5.441, 6.95, 23.615], [10.774, 7.664, 16.668], [7.188, 9.354, 21.597], [5.439, 4.137, 23.561], [10.691, 6.628, 21.79], [5.439, 1.695, 23.607], [10.691, 9.357, 21.595], [7.192, 8.101, 23.183], [3.606, 4.61, 19.425], [8.866, 4.41, 16.158], [3.691, 9.352, 21.596], [6.969, 3.63, 19.504], [10.892, 9.841, 19.411], [3.103, 5.082, 17.503], [5.312, 7.847, 16.802], [1.94, 5.511, 22.091], [10.691, 8.099, 23.177], [1.942, 4.137, 23.563], [1.94, 1.695, 23.609], [8.515, 7.276, 14.842], [3.691, 8.1, 23.183], [3.69, 1.378, 21.791], [6.768, 4.486, 17.748], [4.31, 0.873, 15.883], [10.691, 2.844, 23.19], [7.19, 2.844, 23.189], [7.6, 4.587, 13.9], [1.064, 9.333, 15.704], [8.939, 4.137, 23.565], [7.999, 7.064, 17.218], [3.689, 4.102, 21.607], [1.028, 8.069, 19.309], [5.504, 5.275, 20.012], [5.439, 0.262, 22.076], [1.936, 6.95, 23.612], [7.19, 1.378, 21.794], [7.137, 8.718, 15.769], [3.568, 1.531, 19.098], [8.94, 1.695, 23.611], [1.826, 6.813, 18.05], [8.119, 9.95, 14.534], [4.861, 2.996, 19.198], [1.785, 5.456, 19.934], [1.939, 9.39, 23.549], [6.921, 3.644, 15.904], [8.94, 0.265, 22.077], [9.015, 10.367, 19.924], [5.44, 9.852, 15.297], [7.141, 10.375, 19.188], [3.69, 2.844, 23.186], [1.095, 3.38, 15.544], [3.236, 4.509, 15.346], [3.267, 6.646, 14.742], [10.718, 5.443, 17.877], [7.492, 9.783, 17.393], [4.056, 8.192, 15.422], [5.846, 7.542, 14.424], [2.662, 8.195, 16.816], [5.624, 2.198, 16.308], [2.227, 3.008, 19.49], [6.226, 5.85, 13.62], [3.727, 3.122, 11.801], [6.125, 6.656, 18.356], [9.481, 6.157, 16.467], [1.97, 1.441, 12.432], [9.821, 3.48, 14.051], [9.446, 1.249, 13.098], [8.862, 4.602, 19.84], [3.691, 7.115, 19.04], [9.588, 9.895, 11.836], [0.8, 10.381, 17.552], [10.482, 5.859, 14.662], [2.913, 9.808, 15.003], [0.938, 1.89, 16.701]]}, "run_times": ["melt and quench of 2 cells with the learned potential PET-MAD, 64 runs (168 atoms): 2,312 to 5,656 s each on 4 vCPUs (AMD EPYC, Intel Xeon).", "r²SCAN relaxation in VASP, 128 runs (168 atoms): 1,260 to 5,704 s each on 16 vCPUs (AMD EPYC, Intel Xeon).", "HSE06 single point in VASP, 4 runs (168 atoms): 2,047 to 4,325 s each on 16 vCPUs (AMD EPYC)."]}